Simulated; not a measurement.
{"formula": "KF", "space_group": "Fm-3m", "property": "the elastic constants, and the bulk, shear and Young's moduli", "method": {"name": "small strains, starting from the crystal as relaxed in LAK", "program": "VASP 6.6.1", "run_in": "LAK", "as_run": ["VASP strained the relaxed crystal, in LAK."], "in_general": "The cell is strained slightly along each independent direction, its atoms are relaxed, and the elastic constants are read from the stresses, in the ground state's own method and magnetic order. The moduli are Hill's means for a dense polycrystal at 0 K. They say how a perfect crystal gives at first, and nothing of when it yields or breaks. Our DFT code, VASP or ABINIT gives the forces and stresses, and our own scripts fit the constants to them. Outside our DFT code they also relax the atoms, and they correct VASP's stress for its cutoff."}, "notes": ["VASP strained the relaxed crystal, in LAK."], "caution": "Some of these results are doubtful; see the notes after them.", "values": {"bulk_modulus_in_GPa": 42, "shear_modulus_in_GPa": 20, "Young's_modulus_in_GPa": 52}, "structure": {"cell": {"a": 5.276}, "sites": [["K", "4a", 0, 0, 0], ["F", "4b", 0.5, 0.5, 0.5]], "relaxed_in": "LAK", "starting_structure": "a measured one from the Crystallography Open Database"}, "notes_on_the_results": {"notes": ["Elastic constants in GPa (atoms relaxed under strains of about 1%): C₁₁ = 94.4, C₁₂ = 15.7, C₄₄ = 12.2.", "A polycrystal, by Hill's mean: bulk modulus 41.9 GPa, shear modulus 20.0 GPa, Young's modulus 51.7 GPa, Poisson's ratio 0.29. The crystal is so anisotropic that the mean is only a rough guide, since Reuss's and Voigt's bounds put the shear modulus between 16.9 and 23.1 GPa."]}, "run_times": {"this_calculation": ["The learned potential PET-OMat, finite-difference Hessian to precondition DFT's relaxation, 2 runs (2 atoms): 1 s each on 4 vCPUs (AMD EPYC).", "VASP, LAK relaxation in a fixed cell for the elastic constants, 2 runs (2 atoms, 8×8×8 k-mesh, 1 step): 20 to 21 s each on 4 vCPUs (AMD EPYC).", "Together these used 2.9 vCPU-minutes."]}}